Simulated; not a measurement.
{"formula": "AgSnF5", "space_group": "C2/c", "property": "electric field gradients and quadrupole couplings", "method": {"name": "r²SCAN", "program": "dft", "known_error": "In our tests on 74 crystals, 83 quadrupole couplings of various elements lay typically 10% from the measured ones, and within 25% four times in five, though small ones can be far off."}, "notes": ["The gradients are for atoms at rest. Vzz is the tensor's principal value of largest size. A site's number counts its element's sites in the structure's order.", "Spin–orbit coupling is left out, which can move the gradients at and beside Sn. In our tests it moved some heavy elements' by next to nothing, and Bi's in Bi₂Se₃ by over half.", "The remaining notes are on the crystal's structure and ground state.", "r²SCAN puts Cu's and Ag's filled d levels too high, so such a compound's gap is typically 1 to 2 eV too narrow, and can close."], "values": {"sites": {"Ag": {"Vzz_1e21_V_per_m2": 5.31, "asymmetry": 0.67, "Vzz_axis": "along b"}, "Sn": {"Vzz_1e21_V_per_m2": 19.4, "asymmetry": 0.16}, "F1": {"Vzz_1e21_V_per_m2": 15.0, "asymmetry": 0.13}, "F2": {"Vzz_1e21_V_per_m2": 12.0, "asymmetry": 0.42}, "F3": {"Vzz_1e21_V_per_m2": 15.1, "asymmetry": 0.02}}}, "structure": {"cell": {"a": 9.198, "b": 6.723, "c": 8.168, "beta": 113.83}, "sites": [["Ag", "4e", 0, 0.4852, 0.25], ["Sn", "4a", 0, 0, 0], ["F", "4e", 0, 0.0305, 0.25], ["F", "8f", 0.0453, 0.2842, 1.003], ["F", "8f", 0.2248, 0.0605, 0.6089]], "relaxed_in": "r²SCAN", "starting_structure": "a calculated one from the Alexandria database"}, "ground_state": {"method": "r²SCAN", "program": "dft", "energy_above_hull_meV_per_atom": 2, "magnetic_order": "none"}, "notes_on_the_results": {"notes": ["By Löwdin's projections, Ag's d orbitals hold 9.96 electrons, and dxy + dx²−y² − (dxz + dyz)/2 − dz² is −0.01, with z along the axis of Vzz. These counts move charge from anions to cations, so they compare only between sites with like neighbours, and to about 0.03 electron. A positive imbalance makes Vzz more positive, but uneven p orbitals, which aren't counted, often outweigh it."]}, "run_times": {"this_property": ["r²SCAN single point with electric field gradients (14 atoms, 180 k-points): 18 s on 4 vCPUs (AMD EPYC).", "r²SCAN single point (14 atoms, 180 k-points): 32 s on 4 vCPUs (AMD EPYC).", "Together these used 3.3 vCPU-minutes."]}}